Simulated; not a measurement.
{"property": "how strain changes a hop's barrier", "host": "fluorite-type CaF2", "formula": "CaF2", "defect": "an interstitial P", "symbol": "P_i", "method": "Plane-wave PAW DFT, in a supercell of 120 sites with one k-point away from Γ, Gaussian smearing of 0.01 eV and no symmetry, at 0 K and without vibrations, dispersion or spin–orbit coupling. The starts are the lowest form and the highest saddle of the lowest path for long-range travel that a search with elastic bands had found in r²SCAN, without strain and with an older build. r²SCAN relaxed the atoms to 0.005 eV/Å without strain, and to 0.01 at each strain of the series. The saddle, to twice those forces, came from a minimum-mode search that tested its curvature and order once but not its ends, and was mostly followed by relaxations across that mode and our own Newton steps along it. HSE06 and PBEsol each moved the atoms again, without strain. Each method has its own lattice and elastic constants, and its cutoff's middle is 570 eV in r²SCAN, 510 eV in HSE06 and 510 eV in PBEsol. Each relaxed cell was searched for lower electronic states. A strained one starts from the unstrained structure and magnetic order, so another form may come lower under strain. Dipoles come from the stress less the perfect supercell's, averaged over the defect's own symmetry. Charged formation energies have Kumagai and Oba's correction, with r²SCAN's static permittivity and its slope in the strain. Their dipoles take the band edge's own slope, in place of the program's estimated offset. A barrier is a plain difference of energies.", "known_error": "This kind missed its check against measurements. The main methods missed five measured migration volumes, all small, by 93% of their mean size on average. Only one was in a host with a gap, germanium, where r²SCAN has the right sign but over twice the size. No saddle's anisotropy was checked. A migration volume can depend on the supercell's size, mostly in oxides and Ge. In r²SCAN a larger supercell changed 13 of 77 migration volumes by over 10% and 0.5 Å³, with a median of 19% among those. Ten of them were among the 32 in oxides, and two among the five in Ge.", "definitions": "Strain and stress are positive in tension. The conventional cell's a lies along x and its b in the plane of x and y, and tensors are listed as xx, yy, zz, yz, xz and xy. The elastic dipole is minus the formation energy's slope in the strain, with the atoms' chemical potentials fixed. The relaxation volume is that energy's slope in the pressure, where 1 Å³ is 6.24 meV/GPa. It's the crystal's change of volume at a fixed number of sites. An atom's listed neighbours are only its nearest, and may leave out bonds that are over about a tenth longer. A charged defect's values depend on where its electrons go, and have the Fermi level tied to the valence band's top unless they name the conduction band. Where a strain splits either edge, dipoles and slopes take its mean. The barrier is the saddle's energy over the lowest form's, which needn't lie beside it, and leaves out the defect's formation. The migration dipole is the saddle's less the mean over the lowest form's orientations, and a positive migration volume means that pressure raises the barrier. Under biaxial strain the crystal is a film on the named plane with a free face, and under uniaxial stress a bar along the named direction with free sides, both by linear elasticity. Slopes are for the printed orientation under each equivalent plane or direction. The series takes at each sign the one that lowers the energy most, as if the defect could turn, and does so for the form and the saddle separately, so it gives the easiest copy of this hop, which needn't be enough for long-range travel. The barrier's slopes hold only while a strain splits the lowest form's orientations by less than kT.", "notes": ["In its lowest form the added P has taken a site of F, and the atom between the sites is the F that it ousted.", "The search for this path had a lower r²SCAN barrier in a larger supercell, so the barrier here, and any rate from it, probably depends on the cell's size.", "Another saddle on the path lay within 0.15 eV of this one, and could become the highest under strain.", "This charge needn't be the stable one at a given Fermi level.", "Without strain, one such path runs only within one plane, or any equivalent one, and the search found none as low that spreads further.", "At a volume change of -1.5% in r²SCAN, the lowest form may have changed its form, as an atom moved 0.47 Å.", "At a biaxial strain of -2% in r²SCAN, the lowest form may have changed its form, as an atom moved 1.03 Å and its energy is 22 meV lower than the stresses account for.", "At a biaxial strain of +2% in r²SCAN, the lowest form may have changed its form, as an atom moved 0.34 Å.", "At a uniaxial strain of +1% in r²SCAN, the lowest form may have changed its form, as an atom moved 0.33 Å."], "host_crystal": {"space_group": "Fm-3m", "a_b_c_Å": {"r²SCAN": [5.438, 5.438, 5.438], "HSE06": [5.468, 5.468, 5.468], "PBEsol": [5.42, 5.42, 5.42]}, "volume_per_atom_Å3": {"r²SCAN": 13.4, "HSE06": 13.62, "PBEsol": 13.27}, "bulk_modulus_GPa": {"r²SCAN": 89, "HSE06": 83, "PBEsol": 86}, "elastic_constants_in_r²SCAN_GPa": {"C11": 172, "C12": 48, "C44": 35}, "band_gap_eV": {"r²SCAN": 8.03, "HSE06": 9.34, "PBEsol": 7.24}, "gap_under_pressure_meV_per_GPa": {"r²SCAN": 67.1, "HSE06": 76.0, "PBEsol": 67.5}}, "lowest_form": {"charge": -1, "net_spin_μB": 0, "structure_in_r²SCAN": {"point_group_within_0.1_Å": "1", "in_words": "One P has 1 F at 1.78 Å and 2 Ca at 2.55 to 2.58 Å, and lies 0.29 Å from a site of F, which in the perfect crystal has 4 neighbours at a mean 2.35 Å. One F lies between the sites, with 1 P at 1.78 Å and 1 Ca at 2.56 Å. The host's other largest moves are F by 0.63 Å, F by 0.47 Å and Ca by 0.45 Å.", "nearest_atoms_Å": ["F 0.49 0.60 0.43", "P -0.49 -0.60 -0.43", "F -0.16 -0.71 2.51", "Ca 1.20 -1.84 1.00", "Ca 0.92 1.00 -2.06", "Ca -1.93 -1.85 -2.17", "F -0.74 -3.42 -0.92"]}, "Bader_charges_and_volumes_in_r²SCAN": "P -0.55 e and 26.2 Å³; F -0.80 e and 11.1 Å³; the perfect host's Ca +1.69 e and 11.3 Å³; the perfect host's F -0.85 e and 14.4 Å³", "elastic_dipole_eV": {"r²SCAN": [21.1, 18.7, 20.3, -0.4, 2.3, -2.9], "HSE06": [21.0, 19.0, 19.9, 0.0, 1.7, -3.5], "PBEsol": [20.0, 17.2, 19.4, -0.6, 2.9, -2.6]}, "relaxation_volume_Å3": {"r²SCAN": 35.8, "HSE06": 38.3, "PBEsol": 35.0}, "relaxation_volume_with_the_Fermi_level_at_the_conduction_band_Å3": {"r²SCAN": 25.1, "HSE06": 26.1, "PBEsol": 24.1}}, "saddle": {"charge": -1, "net_spin_μB": 0, "structure_in_r²SCAN": {"point_group_within_0.1_Å": "2/m", "in_words": "One P lies between the sites, with 2 F at 2.09 Å and 2 Ca at 2.49 Å. One F lies between the sites, with 1 P at 2.09 Å, 3 Ca at 2.25 to 2.40 Å and 3 F at 2.45 to 2.48 Å. A second has the same distances. A site of F, which in the perfect crystal has 4 neighbours at a mean 2.35 Å, is empty, with 2 Ca at 2.29 Å and 2 Ca at 2.82 to 2.85 Å from its middle. A second has the same distances. The host's other largest moves are Ca by 0.57 Å, Ca by 0.57 Å, F by 0.32 Å and F by 0.32 Å.", "nearest_atoms_Å": ["F -0.67 -0.66 -1.87", "P 0.00 0.00 0.00", "F 0.67 0.66 1.87", "Ca 1.35 -1.34 2.62", "Ca -1.35 1.34 -2.63", "Ca 1.34 -1.35 -2.63", "Ca -1.34 1.35 2.63", "Ca 1.76 1.76 0.03", "Ca -1.76 -1.76 -0.03", "F -0.09 -2.98 -1.31", "F 0.09 2.98 1.31", "F 2.99 0.09 1.30", "F -3.00 -0.09 -1.30", "F -0.05 -0.05 4.14", "F 0.05 0.05 -4.14", "F 2.92 2.93 1.49", "F -2.92 -2.93 -1.49"]}, "Bader_charges_and_volumes_in_r²SCAN": "P -0.61 e and 26.6 Å³; F -0.80 e and 11.8 Å³; F -0.80 e and 11.8 Å³", "elastic_dipole_eV": {"r²SCAN": [22.5, 22.5, 11.8, -1.6, -1.6, 7.8], "HSE06": [22.0, 22.0, 12.5, -1.3, -1.3, 7.8], "PBEsol": [21.4, 21.4, 11.4, -1.5, -1.5, 7.3]}, "relaxation_volume_Å3": {"r²SCAN": 33.9, "HSE06": 36.2, "PBEsol": 33.4}, "relaxation_volume_with_the_Fermi_level_at_the_conduction_band_Å3": {"r²SCAN": 23.2, "HSE06": 24.0, "PBEsol": 22.6}}, "hop": {"largest_moves_between_its_ends": "P by (-0.4, -0.3, 3.0) Å, F by (0.8, 1.0, 0.7) Å and F by (1.0, 0.8, 0.8) Å", "barrier_eV": {"r²SCAN": 0.19, "HSE06": 0.23, "PBEsol": 0.13}, "migration_dipole_eV": {"r²SCAN": [2.5, 2.5, -8.2, -1.6, -1.6, 7.8], "HSE06": [2.1, 2.1, -7.5, -1.3, -1.3, 7.8], "PBEsol": [2.5, 2.5, -7.5, -1.5, -1.5, 7.3]}, "migration_volume_Å3": {"r²SCAN": -1.9, "HSE06": -2.1, "PBEsol": -1.5}, "slopes_of_the_barrier": {"meV_per_%_of_biaxial_strain": {"(0 0 1)": {"r²SCAN": -96, "HSE06": -80, "PBEsol": -92}, "(0 1 0), (1 0 0)": {"r²SCAN": 71, "HSE06": 65, "PBEsol": 64}}, "meV_per_%_of_strain_under_uniaxial_stress": {"[1 1 0]": {"r²SCAN": -140, "HSE06": -136, "PBEsol": -133}, "[1 -1 0]": {"r²SCAN": 89, "HSE06": 94, "PBEsol": 85}, "[1 0 -1], [0 1 -1]": {"r²SCAN": -5, "HSE06": -3, "PBEsol": -5}, "[0 1 1], [1 0 1]": {"r²SCAN": 42, "HSE06": 36, "PBEsol": 38}}}, "classical_rates_with_an_assumed_prefactor_of_1e13_per_s": {"at_400_°C": "A method's barrier is under 3 kT, so such a rate doesn't apply."}}, "agreement_of_the_methods": "Each of the defect's volumes and slopes has 3 methods. Of the 10 that aren't close to zero, they agree on every sign, and their range is a median 9% of the largest size.", "series_in_r²SCAN": {"hydrostatic_pressure": {"volume_change_%": [-1.5, 0.0, 1.5], "pressure_GPa": [1.39, 0.0, -1.29], "lowest_form": {"mean_distance_from_P_to_its_1_nearest_F_Å": [1.764, 1.778, 1.779]}, "saddle": {"mean_distance_from_P_to_its_2_nearest_F_Å": [2.087, 2.091, 2.096]}, "barrier_eV": [0.183, 0.192, 0.209]}, "biaxial_strain_on_(0 0 1)_unless_another_is_named": {"strain_%": [-2.0, -1.0, 0.0, 1.0, 2.0], "stress_GPa": [-4.1, -1.99, 0.0, 1.87, 3.64], "volume_change_per_unit_strain": 1.44, "lowest_form": {"plane": ["(1 0 0)", "(1 0 0)", null, "(0 1 0)", "(0 1 0)"], "mean_distance_from_P_to_its_1_nearest_F_Å": [1.798, 1.789, 1.778, 1.799, 1.823]}, "saddle": {"plane": ["(0 1 0)", "(0 1 0)", null, "(0 0 1)", "(0 0 1)"], "mean_distance_from_P_to_its_2_nearest_F_Å": [2.079, 2.085, 2.091, 2.091, 2.088]}, "barrier_eV": [0.145, 0.137, 0.192, 0.13, 0.087]}, "uniaxial_stress_along_[1 1 0]_unless_another_is_named": {"strain_%": [-1.0, 0.0, 1.0], "stress_GPa": [-1.04, 0.0, 1.02], "volume_change_per_unit_strain": 0.38, "lowest_form": {"direction": ["[1 1 0]", null, "[1 -1 0]"], "mean_distance_from_P_to_its_1_nearest_F_Å": [1.779, 1.778, 1.779]}, "saddle": {"direction": ["[1 -1 0]", null, "[1 1 0]"], "mean_distance_from_P_to_its_2_nearest_F_Å": [2.09, 2.091, 2.09]}, "barrier_eV": [0.155, 0.192, 0.114]}}, "run_times": ["r²SCAN relaxation and search for lower states of the perfect supercell, in the DFT code (120 atoms): 142 s on 8 vCPUs (AMD EPYC).", "r²SCAN relaxation and search for lower states, in the DFT code, 2 runs (121 atoms): 202 to 672 s each on 8 vCPUs (AMD EPYC, Intel Xeon).", "r²SCAN relaxations and searches for lower states under strain of the perfect supercell, in the DFT code, 6 runs (120 atoms): 189 to 493 s each on 8 vCPUs (AMD EPYC).", "r²SCAN relaxations and searches for lower states under strain, in the DFT code (121 atoms): 3,526 s on 8 vCPUs (Intel Xeon).", "r²SCAN saddle search and search for lower states, in the DFT code (121 atoms): 1,630 s on 8 vCPUs (Intel Xeon).", "r²SCAN saddle searches and searches for lower states under strain, in the DFT code (121 atoms): 2,732 s on 8 vCPUs (Intel Xeon).", "HSE06 relaxation and search for lower states of the perfect supercell, in the DFT code (120 atoms): 22 s on one H200.", "HSE06 relaxation and search for lower states, in the DFT code (121 atoms): 2,631 s on 8 vCPUs (Intel Xeon).", "HSE06 saddle search and search for lower states, in the DFT code (121 atoms): 3,399 s on 8 vCPUs (Intel Xeon).", "PBEsol relaxation and search for lower states of the perfect supercell, in the DFT code (120 atoms): 75 s on 8 vCPUs (AMD EPYC).", "PBEsol relaxation and search for lower states, in the DFT code (121 atoms): 226 s on 8 vCPUs (Intel Xeon).", "PBEsol saddle search and search for lower states, in the DFT code (121 atoms): 161 s on 8 vCPUs (Intel Xeon)."]}